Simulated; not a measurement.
{"formula": "MgCd2Se2S", "space_group": "Cmc2_1", "property": "infrared spectrum", "method": {"name": "r²SCAN+rVV10, from the harmonic vibrations at Γ and the Born charges, with the response to a field in r²SCAN", "program": "dft", "known_error": "In our tests of r²SCAN on 200 measured infrared and Raman lines of 41 crystals, half of the frequencies were within 1.6% and nine in ten within 7%, soft ones worst, but no intensity was compared with a measurement."}, "notes": ["By symmetry, the optical modes are 8A2, seen in Raman spectra alone; and 9A1 + 7B1 + 9B2, seen in both Raman and infrared spectra.", "Only a few kinds of bond are examined in naming a mode's motion, so it may also stretch others.", "The lines are at their harmonic, transverse frequencies. Stability away from Γ wasn't calculated. Intensities are areas, averaged over directions and for a mole of the formula as it's written. A relative one has the largest as 100, and is null where symmetry forbids the line. Brackets give the direction of the field that is absorbed. Only the main shares of the kinetic energy are given.", "The remaining notes are on the crystal's structure and ground state.", "The gap in r²SCAN+rVV10 is typically 20 to 30% too narrow, by our tests."], "values": {"infrared_active_lines": 25, "strongest_line_cm-1": 278, "its_intensity_km_per_mol": 309, "total_intensity_km_per_mol": 1446, "highest_polar_longitudinal_frequency_cm-1": 373, "lines": [{"frequency_cm-1": 39, "symmetry": "A1 (∥ c)", "relative_intensity": 0, "raman_active": true, "kinetic_energy": "Cd 62%, Se 32%"}, {"frequency_cm-1": 40, "symmetry": "A2", "relative_intensity": null, "raman_active": true, "kinetic_energy": "Cd 63%, Se 29%"}, {"frequency_cm-1": 56, "symmetry": "B1 (∥ a)", "relative_intensity": 0, "raman_active": true, "kinetic_energy": "Cd 75%, Se 25%"}, {"frequency_cm-1": 58, "symmetry": "A2", "relative_intensity": null, "raman_active": true, "kinetic_energy": "Cd 76%, Se 20%"}, {"frequency_cm-1": 69, "symmetry": "B2 (∥ b)", "relative_intensity": 0, "raman_active": true, "kinetic_energy": "Cd 69%, Se 18%"}, {"frequency_cm-1": 71, "symmetry": "A2", "relative_intensity": null, "raman_active": true, "kinetic_energy": "Cd 55%, Se 38%"}, {"frequency_cm-1": 73, "symmetry": "A1 (∥ c)", "relative_intensity": 0, "raman_active": true, "kinetic_energy": "Cd 68%, Se 18%"}, {"frequency_cm-1": 78, "symmetry": "B2 (∥ b)", "relative_intensity": 0, "raman_active": true, "kinetic_energy": "Cd 58%, Se 29%"}, {"frequency_cm-1": 79, "symmetry": "B1 (∥ a)", "relative_intensity": 0, "raman_active": true, "kinetic_energy": "Cd 70%, Se 23%"}, {"frequency_cm-1": 112, "symmetry": "A1 (∥ c)", "relative_intensity": 6, "raman_active": true, "kinetic_energy": "S 41%, Mg 37%, Cd 22%"}, {"frequency_cm-1": 142, "symmetry": "A2", "relative_intensity": null, "raman_active": true, "kinetic_energy": "Cd 46%, Se 45%"}, {"frequency_cm-1": 142, "symmetry": "B1 (∥ a)", "relative_intensity": 6, "raman_active": true, "kinetic_energy": "Cd 49%, Se 40%"}, {"frequency_cm-1": 148, "symmetry": "A1 (∥ c)", "relative_intensity": 6, "raman_active": true, "kinetic_energy": "Se 57%, Cd 35%"}, {"frequency_cm-1": 151, "symmetry": "B2 (∥ b)", "relative_intensity": 11, "raman_active": true, "kinetic_energy": "Cd 61%, Se 20%"}, {"frequency_cm-1": 170, "symmetry": "B1 (∥ a)", "relative_intensity": 24, "raman_active": true, "kinetic_energy": "Se 77%, Cd 23%"}, {"frequency_cm-1": 173, "symmetry": "A1 (∥ c)", "relative_intensity": 49, "raman_active": true, "kinetic_energy": "Se 65%, Cd 29%"}, {"frequency_cm-1": 175, "symmetry": "A2", "relative_intensity": null, "raman_active": true, "kinetic_energy": "Se 76%, Cd 23%"}, {"frequency_cm-1": 177, "symmetry": "B2 (∥ b)", "relative_intensity": 7, "raman_active": true, "kinetic_energy": "Se 78%"}, {"frequency_cm-1": 179, "symmetry": "B2 (∥ b)", "relative_intensity": 36, "raman_active": true, "kinetic_energy": "Se 68%, Cd 27%"}, {"frequency_cm-1": 181, "symmetry": "A2", "relative_intensity": null, "raman_active": true, "kinetic_energy": "Se 74%, Cd 25%"}, {"frequency_cm-1": 185, "symmetry": "B1 (∥ a)", "relative_intensity": 1, "raman_active": true, "kinetic_energy": "Se 76%, Cd 23%"}, {"frequency_cm-1": 186, "symmetry": "A1 (∥ c)", "relative_intensity": 2, "raman_active": true, "kinetic_energy": "Se 74%, Cd 24%"}, {"frequency_cm-1": 206, "symmetry": "B2 (∥ b)", "relative_intensity": 0, "raman_active": true, "kinetic_energy": "S 33%, Se 31%, Mg 20%"}, {"frequency_cm-1": 230, "symmetry": "B2 (∥ b)", "relative_intensity": 8, "raman_active": true, "kinetic_energy": "S 47%, Mg 29%, Se 17%"}, {"frequency_cm-1": 243, "symmetry": "A1 (∥ c)", "relative_intensity": 0, "raman_active": true, "kinetic_energy": "S 53%, Mg 24%"}, {"frequency_cm-1": 257, "symmetry": "A2", "relative_intensity": null, "raman_active": true, "kinetic_energy": "S 81%", "motion": "stretches Cd–S"}, {"frequency_cm-1": 264, "symmetry": "B1 (∥ a)", "relative_intensity": 25, "raman_active": true, "kinetic_energy": "S 80%", "motion": "stretches Cd–S"}, {"frequency_cm-1": 278, "symmetry": "B1 (∥ a)", "relative_intensity": 100, "raman_active": true, "kinetic_energy": "Mg 77%, Se 15%"}, {"frequency_cm-1": 280, "symmetry": "A2", "relative_intensity": null, "raman_active": true, "kinetic_energy": "Mg 73%, Se 18%"}, {"frequency_cm-1": 305, "symmetry": "A1 (∥ c)", "relative_intensity": 32, "raman_active": true, "kinetic_energy": "Mg 60%, S 34%", "motion": "stretches Mg–S"}, {"frequency_cm-1": 330, "symmetry": "B2 (∥ b)", "relative_intensity": 38, "raman_active": true, "kinetic_energy": "Mg 51%, S 47%", "motion": "stretches Mg–S"}, {"frequency_cm-1": 339, "symmetry": "B2 (∥ b)", "relative_intensity": 51, "raman_active": true, "kinetic_energy": "Mg 64%, S 36%", "motion": "stretches Mg–S"}, {"frequency_cm-1": 352, "symmetry": "A1 (∥ c)", "relative_intensity": 61, "raman_active": true, "kinetic_energy": "Mg 52%, S 48%", "motion": "stretches Mg–S"}]}, "structure": {"cell": {"a": 12.679, "b": 7.286, "c": 6.844}, "sites": [["Mg", "4a", 0, 0.153, 0], ["Cd", "8b", 0.1608, 0.3266, 0.4818], ["Se", "8b", 0.1607, 0.327, 0.869], ["S", "4a", 0, 0.1538, 0.3571]], "relaxed_in": "r²SCAN+rVV10", "starting_structure": "a calculated one from the Alexandria database"}, "ground_state": {"method": "r²SCAN+rVV10", "program": "dft", "energy_above_hull_meV_per_atom": 42, "magnetic_order": "none"}, "notes_on_the_results": {"notes": ["The Born charges, as means over directions and each element's atoms, are 1.94 for Mg, 2.15 for Cd, −2.01 for Se and −2.21 for S."]}, "run_times": {"this_property": ["r²SCAN+rVV10 finite-difference Γ-point phonons with their ground state (12 atoms, 60 k-points): 2.2 min on 16 vCPUs (AMD EPYC).", "r²SCAN DFPT permittivity and Born charges with their ground state (12 atoms, 60 k-points, 5×5×5 k-mesh for the density and further k-points of its own for the field's response): 70 s on 16 vCPUs (AMD EPYC).", "Together these used 54 vCPU-minutes."]}}